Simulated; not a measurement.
{"formula": "CuH2C10O4F12", "space_group": "P-1", "property": "refractive index and optical absorption", "method": {"name": "r²SCAN+rVV10 by independent particles, moved to HSE06's gap, without excitons, local fields, phonons or spin–orbit coupling", "program": "dft", "known_error": "We have no test on magnets, and in our tests on 54 other crystals with direct gaps over 1.2 eV, it missed the refractive index measured below the gap by 3% on average."}, "notes": ["In a magnet one shift for all transitions is crude, and those within an ion's own shell, which colour many such crystals, are missing. Local fields, which are strong in a molecule or a molecular ion, would lower the index most along its bonds, and can halve the birefringence, though they hardly changed a carbonate's.", "The onsets share the error of HSE06's gap. In our tests on nine magnetic oxides of copper, HSE06's gap was always wider than the measured one, by 1.4 eV on average.", "Coordinates of k are in the reciprocal axes of the conventional cell.", "The remaining notes are on the crystal's structure and ground state.", "r²SCAN binds monovalent Cu in oxides too weakly against divalent Cu and the metal, by about 0.1 eV for each Cu atom in our test against measurement. So it makes Cu₂O unstable against CuO and Cu, though the real one is stable.", "Without a U, the gap in r²SCAN+rVV10 of a compound with moments on an open d shell can be several times too narrow.", "r²SCAN+rVV10 can choose the wrong magnetic order, or give one to a crystal that really has none."], "caution": "The crystal's structure or ground state is in some doubt; see the notes after the results.", "structure": {"cell": {"a": 5.173, "b": 5.709, "c": 11.382, "alpha": 98.55, "beta": 101.91, "gamma": 93.95}, "sites": [["Cu", "1a", 0, 0, 0], ["H", "2i", 0.4773, 0.9375, 0.3506], ["C", "2i", 0.1381, 0.2626, 0.377], ["C", "2i", 0.1649, 0.112, 0.2572], ["C", "2i", 0.3611, 0.9572, 0.2633], ["C", "2i", 0.3755, 0.3453, 0.8269], ["C", "2i", 0.4127, 0.8306, 0.158], ["O", "2i", 0.0066, 0.1526, 0.164], ["O", "2i", 0.301, 0.8333, 0.0491], ["F", "2i", 0.1157, 0.7166, 0.6197], ["F", "2i", 0.2031, 0.2903, 0.7193], ["F", "2i", 0.2615, 0.4822, 0.388], ["F", "2i", 0.2362, 0.3508, 0.9144], ["F", "2i", 0.2487, 0.169, 0.4745], ["F", "2i", 0.4933, 0.5649, 0.8346]], "relaxed_in": "r²SCAN+rVV10", "starting_structure": "a measured one from the Crystallography Open Database"}, "values": {"refractive_index_at_long_wavelengths": 1.59, "electronic_permittivity": 2.53, "refractive_index_at_589_nm": 1.62, "refractive_index_at_589_nm_by_polarisation": {"at 43° from b": 1.43, "at 34° from c": 1.68, "at 47° from a": 1.74}, "birefringence_at_long_wavelengths": 0.261, "birefringence_at_589_nm": 0.306, "abbe_number": 25, "onset_of_direct_absorption_at_1_per_μm_eV": 4.33, "onset_above_band_gap_eV": 0.55, "onset_of_direct_absorption_at_10_per_μm_eV": 4.64, "direct_absorption_at_589_nm_per_μm": 0, "efficiency_of_an_ideal_solar_cell_0.5_μm_thick_by_direct_absorption_percent": 0.0}, "ground_state": {"method": "r²SCAN+rVV10", "program": "dft", "energy_above_hull_meV_per_atom": 209, "magnetic_order": "ferromagnetic", "kind_of_order_is_decided_in_this_method": false}, "notes_on_the_results": {"notes": ["Every transition is moved up by 1.65 eV, which makes the least direct gap 3.78 eV, as in HSE06. That is also its band gap.", "The transition across r²SCAN+rVV10's least direct gap, at the zone-boundary point k = (0.5, 0, 0), is forbidden or nearly so: its Kane energy 2|p|²/m is under 0.01 eV. The first transition at that point whose mean Kane energy is 1 eV or more lies 0.95 eV higher.", "Direct absorption that is under 1 per μm, but can still matter in a thick piece, begins at the least direct gap of 3.78 eV.", "Some polarisation reaches 1 per μm at 4.29 eV, and each has done so by 5.17 eV. But they don't all reach it at once until 5.89 eV.", "Up to 11 eV, the mean ε₂, smoothed by 0.1 eV, has 6 peaks, of which the lowest in energy and the most prominent are 3.4 at 4.8 eV, 3.0 at 5.3 eV, 1.2 at 8.0 eV and 1.5 at 8.4 eV.", "The remaining notes are on the crystal's structure and ground state.", "Its volume ends 7% smaller than in the measured structure from which it began. The calculation leaves out thermal and zero-point expansion.", "The magnetic order is undecided, since the lowest states are too close to rank with confidence."]}, "run_times": {"this_property": ["HSE06 single point with band energies (29 atoms, 24 k-points, bands at 6 k-points, spin-polarised): 54 s on 16 vCPUs (Intel Xeon).", "r²SCAN+rVV10 single point with independent-particle optics (29 atoms, 160 k-points, 161 bands, k·p interpolation between the k-points, spin-polarised): 1.7 min on 16 vCPUs (Intel Xeon).", "r²SCAN+rVV10 single point with independent-particle optics (29 atoms, 160 k-points, 1 k-point for the optics, 39 empty bands, spin-polarised): 51 s on 16 vCPUs (AMD EPYC).", "Together these used 55 vCPU-minutes."]}}